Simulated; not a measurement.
{"formula": "CrCoRh6", "space_group": "P4/mmm", "property": "Bader charges", "method": {"name": "r²SCAN, with Bader's analysis of the density", "program": "our DFT code", "known_error": "In our tests on over 100 crystals, our DFT code's and VASP's mean charges of an element differed by 0.01 e in the median, and by about 0.3 e at most, in perchlorates, where our DFT code's match a calculation with all the electrons."}, "notes": ["A Bader charge is not an oxidation state: in a salt it's usually smaller, and in an alloy it also counts how the atoms share the space.", "Our own script averages the atoms' charges, and gives any maximum of the density on a bond between two like atoms of a non-metal or metalloid to those atoms.", "Electrons between the atoms, as in an electride, count as an atom's unless the density has a maximum there.", "The remaining notes are on the crystal's structure and ground state.", "r²SCAN puts the magnetic metals Cr, Fe and Co too low in energy beside many of their compounds, so one that has been made can seem unstable, most of all where that element is among its competing phases.", "r²SCAN can give a metal moments that are too large, or that the real one lacks, and can choose the wrong order."], "structure": {"cell": {"a": 5.338, "c": 3.753}, "sites": [["Cr", "1a", 0, 0, 0], ["Co", "1c", 0.5, 0.5, 0], ["Rh", "2f", 0, 0.5, 0], ["Rh", "4k", 0.2497, 0.2497, 0.5]], "relaxed_in": "r²SCAN", "starting_structure": "a calculated one from the Alexandria database"}, "values": {"mean_charges_e": {"Cr": 1.03, "Co": 0.52, "Rh": -0.26}, "mean_basin_volumes_Å3": {"Cr": 9.4, "Co": 10.2, "Rh": 14.6}}, "ground_state": {"method": "r²SCAN", "program": "our DFT code", "energy_above_hull_meV_per_atom": 19, "magnetic_order": "antiferromagnetic"}, "run_times": {"this_property": ["Our DFT code, r²SCAN single point with Bader charges (16 atoms, 400 k-points, spin-polarised): 37 s on 16 vCPUs (AMD EPYC)."]}}